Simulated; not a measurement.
{"film": "amorphous Ga–Zn oxide (Ga:Zn = 1:2)", "defect": "one added H", "series": "Added H atoms in amorphous Ga–Zn oxide (Ga:Zn = 1:2), from site to site", "method": "Plane-wave PAW DFT in our DFT code, at the one k-point (¼, ¼, ¼) and at the film's own fixed lattice. r²SCAN found the structures, with the middle of a smooth cutoff at 330 eV in the searches and then at 540 eV. HSE06, DD-PBE0 and HISS are single points at those structures, at 510 eV. DD-PBE0 has 1/ε∞ = 0.302 of exact exchange, by the film's calculated ε∞, and HISS is a double range-separated hybrid. An even number of electrons was relaxed without spin, and then tested for a lower magnetic state in r²SCAN, but in the hybrids only at saddles with a narrow gap. \"HSE06, relaxed\" is no single point, but has each structure converged again in HSE06. At each charge DFT relaxed starting structures about the site, and for a full shell that stayed there a learned potential proposed more. The lowest form at the site was taken, which needn't be the lowest in the cell. Where hops were searched, it then settled, step by step, into any lower minimum that it reaches with its electrons kept, either over less than 0.2 eV or, if that minimum is no hop away, by a way no higher than its lowest hop. Values are for the settled form unless they say otherwise. H was searched throughout one sphere, of radius 3.5 Å about an O, so its forms lie at different places. At +1 it's a hydroxyl. At −1 it was searched as H⁻ on metal, and separately as a hydroxyl beside two electrons that metals trap within 4.2 Å of the H, and a level takes the lower of those in each method unless it says otherwise. That second search mostly began by drawing two metals together as the O between them made way. It had no learned potential, hops or settling, so how fast its form arises is unknown, and charge 0 wasn't started from it. A formation energy has the Fermi level at the conduction edge, counts O from ½O₂ and H from ½H₂ at rest, and has Kumagai and Oba's correction for a charge's images. A level (q/q′) is the Fermi level at which those charges tie. Levels are counted from the same method's conduction edge in the perfect cell, with its atoms at rest, so a negative one is in the gap and a positive one in the band. That edge is at Γ, from a 2×2×2 mesh. Electrons that spread over more than a quarter of the atoms are the band's, and give no value. Atoms' shares and charges, lengths and harmonic wavenumbers are r²SCAN's. A free energy adds the ideal gas and three modes for each atom that comes or goes, and no other change in the film's vibrations or edges. To see whether the glass itself had relaxed, each full shell's form was undone, with any missing O put back in the best of up to 25 holes. A form one hop away wasn't, and may include such a gain. It's the end of one of the lowest few hops, and others may end lower. In, Ga and Zn count as bonded to O within 2.65, 2.35 and 2.5 Å, and to H within 2.45, 2.2 and 2.25. A bond to O is broken or made if it passes that by 0.15 Å on both sides. Coordinates are in Å from the O, the vacant site, the H or the middle of two H.", "film's_making": "The film is modelled by 7 cubic, periodic and stoichiometric cells of 156 atoms, with no surface and no hydrogen of their own. A learned potential cooled each from a melt, at 30 K/ps from 1,900 to 700 K, at no pressure. Most compositions were cooled more slowly, but those like this one then tend to crystallise. 1 more of this film's cells was dropped for beginning to crystallise. r²SCAN relaxed the cells to zero pressure, though a cube keeps a shear stress of about 1 GPa, and aged them: it put a vacancy (neutral, and +2) or a proton at each O, or a hydride beside each metal atom, relaxed, undid that and relaxed again, and kept any form that was over 0.04 eV lower with no O–O or metal–metal bond. A wider search can still find lower ones. A sputtered or ALD film isn't made so, and its structure may differ.", "known_errors": "At 34 sites r²SCAN's search was repeated with twice the effort and another seed. Of their 60 forms, 49 kept their energy within 0.05 eV. Seven came out lower, by up to 0.4 eV (about 30% of r²SCAN's gap), and four higher, by up to 0.75. Forms in five compositions were relaxed again in cells eight times as large, in r²SCAN at the lower cutoff and with no new search. Some bare vacancies then gave their electrons to the band, and fell by 0.4 to 1.5 eV (30% of r²SCAN's gap or more), so the small cell can hold forms that a film wouldn't. They were all three neutral ones whose filled level lay within 0.3 eV of the conduction edge, three of 13 from there to 0.7, and seven of nine at +1 within 0.6, but none of 13 deeper forms. With electrons kept at the defect, 39 levels moved by 0.05 eV (root mean square; 4% of that gap), and 81 formation energies by 0.06, but 20 others, in which more than five atoms move over 0.5 Å, by 0.18 (15%). At the same structures, 16 r²SCAN levels differed in VASP by 0.04 eV, and 40 formation energies by 0.07 (root mean squares; 3 and 5% of the gap). From each method's conduction edge, 29 levels lay on average 0.57 eV higher in r²SCAN than in the RPA with G₀W₀'s edge, and 0.40 higher in HSE06 (19 and 14% of G₀W₀'s gap). DD-PBE0's and HISS's differed from the RPA's by 2 and 5% of it (root mean squares), though their gaps are 17% wider. Those tests were made before the hydroxyl was searched at −1. With about twice the starts its energy stayed within 0.05 eV at 17 of 24 sites, fell at six, by up to 0.3 eV (about 25% of r²SCAN's gap), and rose at one, by 0.4. A site then also starts from the whole cell's other minima, which lowered about one in eight, by a median of 0.3 eV and up to 1.2. Others may be missed by as much. In cells eight times as large, 20 forms with two electrons trapped beside one H were relaxed again too. Five of the nine whose filled level lay over r²SCAN's conduction edge or within 0.3 eV of it gave them to the band, but none of 11 deeper ones. With their electrons kept, their levels moved by 0.05 eV (root mean square; 3% of r²SCAN's gap). With the hydroxyl, 13 r²SCAN levels differed in VASP by 0.02 eV (2% of the gap), and 11 lay on average 0.57 eV over the RPA's, HSE06's 0.36 over, DD-PBE0's 0.04 under and HISS's 0.06 over (19, 12, 1 and 2% of G₀W₀'s gap). The correction for images puts its whole charge at the H, which by a model of two point charges lowers its level by about 0.02 eV.", "lab_check": "We found no measured thermodynamic level or formation energy of this defect in an amorphous film, so those and their trends with composition are unchecked. r²SCAN and HSE06 make H a shallow donor in crystalline ZnO, In₂O₃ and β-Ga₂O₃, as H or muonium is observed to be, while DD-PBE0 and HISS put its (+1/−1) level 0.3 eV under β-Ga₂O₃'s conduction edge. In dense amorphous InGaZnO₄ each method makes the lowest H⁺ stabler than the lowest H⁻ up to the conduction edge, in all eight cells, and in HSE06 no neutral atom was stable at any of 58 sites, as measured carriers and muons imply. A hydroxyl beside two trapped electrons, which was searched after that check, is stabler than the cell's lowest H⁺ at the edge in one of them in DD-PBE0 and HISS, and in none in r²SCAN or HSE06. With no bar set, H⁻'s filled level there (at the 50 or so sites where it stood out from the valence band) was on average 27% shallower in HSE06 than a measured state that grows with H but may be OH's, and 3 to 6% deeper in HISS and DD-PBE0. Five of hydrogen's harmonic wavenumbers in crystalline ZnO and In₂O₃ were 5.3% from measured ones in r²SCAN (root mean square, with the stretches' anharmonicity taken out), which just misses our bar of 5%. HSE06's gap of amorphous InGaZnO₄ is 21% under measured ones, and DD-PBE0's and HISS's are 8 to 9% over.", "cell": {"atoms": "Ga24 Zn48 O84", "side_Å": 12.67, "film's_density_g/cm³": 5.14}, "site": "cell 5, site 116, an O that was chosen at random, apart from its cell's others", "cell's_gap_eV": {"r²SCAN": 1.56, "HSE06": 2.77, "DD-PBE0": 3.98, "HISS": 3.66, "HSE06, relaxed": 2.79}, "calculated_static_permittivity_in_the_correction": 10.6, "charges": [{"charge": "+1", "starting_structures": "58, of which 7 went to another place or bonding", "hydrogen_is": "a hydroxyl", "hydrogen": [{"nearest_O_Å": 0.973, "next_O_Å": 2.35, "between_those_O_Å": 3.25, "nearest_O's_metals": "Ga at 1.94 Å (5 O), Ga at 2.03 Å (6 O), Zn at 2.10 Å (4 O)", "Bader_charge_e": 0.62}], "from_the_chosen_site_Å": 3.29, "film's_change": {"furthest_move": "Zn by 1.60 Å", "move_over_0.5_Å": "1 Zn", "bonds_broken": "3 Zn–O", "bonds_made": "2 Zn–O"}, "atoms_within_3.5_Å_xyz": "H 0.00 0.00 0.00; O 0.13 -0.84 0.48; O 0.46 2.27 -0.42; Ga 1.92 -1.54 0.23; O 2.36 0.27 0.91; Zn 0.12 -0.47 2.54; O -0.75 1.20 2.26; Zn -2.34 0.73 1.11; Ga -0.98 -2.52 0.69; O -2.55 -1.17 0.68; Zn 0.43 2.56 1.51; O -1.30 -2.67 -1.19; O 2.47 -1.54 -1.57; O 0.94 -3.21 0.60; O -2.74 2.05 -0.33; Zn -2.86 -1.45 -1.28; O -2.29 -0.17 -2.59; Ga 1.54 2.49 -1.89", "H's_wavenumbers_cm⁻¹": [3607, 947, 682], "formation_energy_eV": {"r²SCAN": -0.31, "HSE06": -0.01, "DD-PBE0": 0.5, "HISS": 0.39, "HSE06, relaxed": 0.0}, "of_which_the_images'_correction_in_r²SCAN_eV": 0.15}, {"charge": "0", "searched_without": "any start from the hydroxyl beside trapped electrons, which with one electron may be a form too, and the lowest", "starting_structures": "2, of which 1 gave electrons to the conduction band", "hydrogen_is": "H on metal", "hydrogen": [{"nearest_O_Å": 2.167, "its_metals": "Zn at 1.81 Å (4 O)", "Bader_charge_e": -0.12}], "from_the_chosen_site_Å": 2.11, "film's_change": {"furthest_move": "O by 0.27 Å"}, "formation_energy_eV": {"r²SCAN": 2.19, "HSE06": 2.43, "DD-PBE0": 2.46, "HISS": 2.53}}, {"charge": "−1", "searched_as": "H⁻ on metal", "starting_structures": "45, of which 10 went to another place or bonding and 4 gave electrons to the conduction band", "hydrogen_is": "H on metal", "hydrogen": [{"nearest_O_Å": 2.446, "its_metals": "Zn at 1.68 Å (3 O), Zn at 1.70 Å (3 O)", "Bader_charge_e": -0.43}], "from_the_chosen_site_Å": 2.5, "film's_change": {"furthest_move": "O by 0.61 Å", "move_over_0.5_Å": "1 O and 1 Zn", "bonds_broken": "2 Zn–O", "bonds_made": "1 Zn–O"}, "atoms_within_3.5_Å_xyz": "H 0.00 0.00 0.00; Zn 1.20 0.45 -1.09; Zn -0.90 -1.01 -1.03; O 0.29 -2.42 -0.23; O -0.19 1.53 -2.02; O -1.03 2.22 0.80; Zn 0.84 2.01 1.40; O 2.28 1.27 0.39; Ga 1.15 -2.04 1.37; O -2.58 -0.86 -0.06; Zn -1.78 -1.02 1.82; O 0.03 -1.20 2.54; Ga -1.33 2.66 -0.98; O 2.03 -0.77 -2.29; O -1.21 -1.16 -2.93; Zn 1.74 -2.51 -1.70", "H's_wavenumbers_cm⁻¹": [1402, 1230, 777], "highest_filled_Kohn–Sham_level_with_over_8%_on_H,_where_near_or_over_the_valence_edge_eV": {"r²SCAN": -1.17, "HSE06": -2.23, "DD-PBE0": -3.41, "HISS": -3.04, "HSE06, relaxed": -2.22}, "formation_energy_eV": {"r²SCAN": 1.24, "HSE06": 1.03, "DD-PBE0": 0.5, "HISS": 0.63, "HSE06, relaxed": 1.02}, "of_which_the_images'_correction_in_r²SCAN_eV": 0.14, "to_add_for_a_free_energy_eV": {"for its H, against 0.05 bar of H₂": {"100 °C": 0.33}}}, {"charge": "−1", "searched_as": "a hydroxyl beside two trapped electrons", "starting_structures": "79, of which 12 gave electrons to the conduction band and 19 went to another place or bonding", "hydrogen_is": "a hydroxyl", "hydrogen": [{"nearest_O_Å": 0.97, "next_O_Å": 2.21, "between_those_O_Å": 2.76, "nearest_O's_metals": "Ga at 1.96 Å (6 O), Zn at 2.07 Å (4 O)", "Bader_charge_e": 0.6}], "trapped_electrons": {"of_the_highest_filled_level": "Zn with 2 O has 20% (and gains 0.65 e), Zn with 3 O has 11% (and gains 0.25 e), Zn with 3 O has 11% (and gains 0.27 e)", "closest_of_those_metals": "Zn–Zn at 2.41 Å, against 2.91 in the perfect film"}, "from_the_chosen_site_Å": 2.73, "film's_change": {"furthest_move": "O by 1.35 Å", "move_over_0.5_Å": "4 O and 4 Zn", "bonds_broken": "5 Zn–O", "bonds_made": "1 Ga–O and 1 Zn–O"}, "atoms_within_3.5_Å_xyz": "H 0.00 0.00 0.00; O 0.19 0.17 0.94; O -1.21 -1.81 -0.38; Ga 1.94 -0.62 1.34; Ga -0.97 -1.85 1.54; Zn 0.71 2.11 1.43; O 2.51 -0.62 -0.66; O 0.42 -0.52 -2.68; Zn -2.73 -0.55 -0.46; O -2.16 0.73 -1.77; O -2.42 -0.38 1.53; O 0.95 -2.34 1.47; Zn -0.32 -2.20 -2.01; Zn -2.11 1.50 1.89; O 2.50 1.34 1.60; Ga 2.25 -0.26 -2.46; Ga -1.23 0.12 -3.20", "H's_wavenumbers_cm⁻¹": [3677, 874, 718], "trapped_electrons'_Kohn–Sham_level_eV": {"r²SCAN": -0.57, "HSE06": -1.28, "DD-PBE0": -2.33, "HISS": -1.78, "HSE06, relaxed": -1.27}, "formation_energy_eV": {"r²SCAN": 0.5, "HSE06": 0.35, "DD-PBE0": -0.08, "HISS": 0.17, "HSE06, relaxed": 0.33}, "of_which_the_images'_correction_in_r²SCAN_eV": 0.11, "relaxed_at_+1,_in_r²SCAN_at_the_lower_cutoff": {"over_the_form_given_at_+1_eV": 0.34, "film's_furthest_atom_from_its_first_place_Å": 0.59}}], "level_(+1/−1)_from_the_conduction_edge_eV": {"r²SCAN": 0.41, "HSE06": 0.18, "DD-PBE0": -0.29, "HISS": -0.11, "HSE06, relaxed": 0.16}, "that_level_with_each_form_at_−1_eV": {"searched as H⁻ on metal": {"r²SCAN": 0.78, "HSE06": 0.52, "DD-PBE0": 0.0, "HISS": 0.12, "HSE06, relaxed": 0.51}, "searched as a hydroxyl beside two trapped electrons": {"r²SCAN": 0.41, "HSE06": 0.18, "DD-PBE0": -0.29, "HISS": -0.11, "HSE06, relaxed": 0.16}}, "stable_charge_at_the_conduction_edge,_before_any_hop": {"r²SCAN": "+1", "HSE06": "+1", "DD-PBE0": "−1", "HISS": "−1", "HSE06, relaxed": "+1"}, "those_methods_agree_on_it": false, "notes": ["At charge +1, the film doesn't go back once the defect is undone, but in r²SCAN stays 0.09 eV over where it began.", "At charge 0, in relaxed HSE06, the electrons lie in the conduction band, so there is no value.", "At charge 0, the program warns of gap_may_close in relaxed HSE06.", "At charge 0, relaxing in HSE06 led to another structure, with a move of 1.6 Å, so that has no value."], "note_on_the_runs": "A run of rough relaxations has up to four, with the time of all and the steps of the longest.", "run_times": ["rough r²SCAN relaxations of a search, in our DFT code, 54 runs (156 to 157 atoms): 55 to 2,360 s each on 4 vCPUs (AMD EPYC, Intel Xeon).", "relaxations with a learned potential, and not DFT, 2 runs (157 atoms): 4 s each on one shared H100.", "r²SCAN relaxation and single point, in our DFT code, 6 runs (156 to 157 atoms): 117 to 233 s each on 8 vCPUs (AMD EPYC).", "single points in HSE06, DD-PBE0, HISS, with the search for lower states, in our DFT code, 4 runs (156 to 157 atoms): 43 to 132 s each on one H100.", "HSE06 relaxation and single point, in our DFT code, 4 runs (156 to 157 atoms): 22 to 61 s each on one H100.", "r²SCAN force constants by finite differences, in our DFT code, 3 runs (157 atoms): 172 to 311 s each on 8 vCPUs (AMD EPYC).", "the molecule H₂ in each method, in our DFT code (2 atoms): 42 s on one H200.", "single points in HSE06, DD-PBE0, HISS, with the search for lower states, in our DFT code (157 atoms): 1,371 s on 16 vCPUs (AMD EPYC 9755).", "HSE06 relaxation and single point, in our DFT code (157 atoms): 321 s on 16 vCPUs (AMD EPYC 9R45).", "single points in r²SCAN, HSE06, DD-PBE0, HISS, with the search for lower states, in our DFT code (156 atoms): 116 s on one H100.", "single points in HSE06, with the search for lower states, in our DFT code (156 atoms): 42 s on one H100."]}